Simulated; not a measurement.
{"material": "amorphous SiO₂/largely crystalline HfO₂ with an oxide layer of 75% Sr and 25% Ho", "family": "dipole layers between amorphous silica and largely crystalline hafnia", "design": {"dopant": "Sr", "codopant": "Ho", "share": 25}, "added_cations_1e14_per_cm2": {"Ho": 1.81, "Sr": 5.44}, "method": "Learned potentials made this structure. NEP89 quenched the two films, and PET-MAD relaxed them, and then, with every mass set to 25 u, melted the middle of the stack at 5000 K, held it at 3200 K for 4.5 ps, cooled it to 1400 K in 9 ps and then to 100 K, and relaxed it. r²SCAN in our DFT code at 500 eV (PAW, Γ point, dipole correction) then relaxed it for up to 12 steps, towards 0.12 eV/Å. Atoms tagged 0 stayed where the potentials put them, and those tagged 2 moved as one body. The undoped stacks' and crystalline oxides' values were calculated beforehand in our DFT code, with the same PAW files. A threshold shift is the vacuum step of a blank, which is the same stack with a layer of HfO₂, less this stack's. The learned potential is poor for open 4f shells, so it melted Y in place of Ho, and only the DFT relaxation tells the two apart. There Ho is trivalent, with its 4f electrons held in the core, so their levels are left out of the gap.", "check_against_measurements": "This method missed its check: for six elements, differences between mean shifts were 0.32 V off, where 0.25 was allowed and predicting no change gives 0.44. That supports a large change's direction, and not its size. The other quantities are unchecked. No measured shift was compared for Ho. Measured with Sr alone, in other stacks: the most negative of five caps of unknown dose (Kirsch et al., Applied Physics Letters, 2008), whose shifts were 0.25 to 0.6 V in size (Sivasubramani et al., VLSI Symposium 2007).", "limits": "There is no silicon channel, gate metal or fixed charge, and the layer was put at the interface by hand. The potentials have no explicit long-range electrostatics. PET-MAD's energies favour large dipoles more than r²SCAN's do, so it probably exaggerates differences between layers. The slab's free faces can set its gap. The melt's height is fixed by an assumed volume for each oxide, which the added thickness mostly repeats.", "note": "This is one small glass. Its step scatters from glass to glass by 0.6 to 1.2 V, depending on the layer, so only the mean of many is a prediction. A state's shares are as our DFT code divides it among the atoms, and another division would give other shares.", "caution": "Some of these results are doubtful; see the notes after them.", "zero_of_the_shifts": "The blank only adds HfO₂ to HfO₂, which should shift nothing, yet its vacuum step lies 0.26 ± 0.05 V from that of the stack with no layer, for an unknown cause. So the zero of these shifts is unsure by about that much, and those from the blank were mostly more negative than the measured ones.", "threshold_shift_of_all_cells_V": {"mean": -0.954, "standard_error": 0.081, "cells": 128, "mean_from_the_stack_with_no_layer": -0.689}, "r2SCAN": {"vacuum_step_hafnia_less_silica_eV": -0.762, "slab_gap_eV": 3.66, "highest_filled_state_shares": {"Si": 0.01, "O": 0.96, "Hf": 0.0, "Sr": 0.01, "Ho": 0.01}, "lowest_empty_state_shares": {"Si": 0.0, "O": 0.42, "Hf": 0.58, "Sr": 0.0, "Ho": 0.0}, "threshold_shift_V": -0.746, "largest_force_left_eV_per_angstrom": 0.573, "dopants": {"Ho": {"effective_coordination_number": 4.39, "oxygen_bond_angstrom": 2.176, "share_of_its_oxygens_on_Si": 0.44, "share_of_its_oxygens_on_Hf": 0.56}, "Sr": {"effective_coordination_number": 5.14, "oxygen_bond_angstrom": 2.557, "share_of_its_oxygens_on_Si": 0.62, "share_of_its_oxygens_on_Hf": 0.58}}, "Si_O_Si_bridges": 41, "oxygens_on_one_Si": 14, "O_O_bonds": 0}, "structure_from_the_learned_potentials": {"cell_angstrom": [10.5, 10.5, 29.0], "elements": "Si O O O O O O Si O Si O O Si O Si Si O O O O O O O Si O Si Si Si O Si O O Si O Si O O O Si Si O O O O O O Si Si O O O O O O Si Si O O O O O Si Si O O O O Si O Si O Si O Hf Hf O Hf Hf Hf O O Hf Hf O O Hf Hf O Hf O O O O O O O Hf O Hf Hf O O O Hf O O O O O O Hf O O Hf O O O Hf O O O Hf O O O Hf O Hf O O O O O O O Hf Hf O Hf Hf O O O O O O O Sr Ho Sr O Sr O Ho Sr Sr O O Sr O O", "tags": "00010101010100010110011010101001110000010110100111100011001011001011111012222121222122121121212221111221221122111111122222211221112121211221211111111111111111111", "positions_angstrom": [[4.192, 7.309, 6.199], [10.113, 2.678, 6.875], [5.676, 0.878, 5.077], [4.622, 4.305, 11.696], [7.445, 2.252, 6.582], [2.54, 5.035, 10.326], [2.158, 2.069, 6.353], [6.745, 10.478, 15.896], [2.629, 6.923, 5.971], [10.494, 3.132, 11.227], [1.363, 6.406, 8.299], [1.043, 7.714, 13.197], [7.486, 5.762, 8.533], [6.693, 7.176, 8.42], [5.198, 10.013, 5.896], [7.37, 9.245, 10.081], [8.448, 8.192, 6.332], [8.119, 9.894, 15.325], [8.066, 8.34, 11.194], [10.499, 6.681, 5.932], [5.989, 3.708, 5.209], [6.465, 5.877, 18.683], [0.266, 3.495, 12.774], [3.377, 1.341, 7.149], [9.08, 5.452, 13.335], [1.363, 6.176, 6.671], [7.842, 1.789, 10.21], [5.959, 2.256, 5.959], [3.178, 6.534, 14.548], [1.162, 3.162, 7.035], [6.44, 9.789, 6.917], [6.975, 0.402, 17.454], [1.34, 4.886, 9.286], [4.546, 3.527, 14.658], [8.837, 1.728, 7.179], [5.156, 6.067, 5.839], [8.263, 9.516, 8.735], [6.666, 4.734, 7.579], [5.213, 7.354, 9.037], [2.67, 10.194, 14.607], [4.788, 8.552, 5.293], [6.261, 1.415, 15.16], [3.345, 6.85, 12.008], [4.737, 2.256, 7.059], [7.268, 0.301, 10.685], [1.644, 3.34, 8.59], [6.424, 5.077, 5.985], [5.042, 2.019, 14.317], [6.465, 2.688, 10.396], [5.478, 1.978, 12.72], [0.052, 4.462, 10.219], [8.926, 6.031, 7.85], [8.643, 1.626, 8.787], [3.774, 10.405, 6.565], [5.134, 2.802, 11.34], [3.807, 5.602, 11.118], [4.245, 7.67, 7.796], [7.83, 5.786, 5.484], [5.708, 8.76, 9.924], [1.404, 4.589, 6.348], [1.23, 0.367, 14.364], [9.975, 4.321, 14.057], [8.938, 6.659, 6.339], [8.978, 0.225, 6.567], [9.023, 2.378, 11.17], [2.813, 1.052, 8.646], [7.608, 5.357, 10.063], [2.477, 1.236, 10.231], [2.394, 10.325, 10.974], [2.59, 7.453, 13.37], [4.807, 6.198, 10.008], [8.029, 9.513, 7.125], [4.5, 9.333, 20.379], [9.64, 1.519, 23.497], [4.392, 9.352, 22.396], [0.894, 7.913, 23.92], [6.141, 1.517, 23.497], [4.247, 8.674, 17.062], [9.64, 6.768, 23.496], [1.8, 1.534, 19.283], [2.642, 8.236, 22.103], [7.89, 9.355, 22.399], [2.642, 6.765, 23.493], [4.811, 1.45, 19.848], [0.888, 5.472, 23.862], [0.891, 4.102, 22.394], [9.496, 5.318, 19.585], [7.886, 5.475, 23.869], [2.914, 10.396, 19.563], [0.579, 3.895, 20.169], [7.892, 2.667, 23.923], [4.228, 10.428, 18.028], [6.142, 2.988, 22.107], [5.952, 3.53, 17.949], [7.892, 7.916, 23.923], [4.39, 7.913, 23.922], [7.89, 4.105, 22.397], [5.912, 6.32, 13.219], [6.125, 2.956, 19.791], [4.609, 5.243, 18.275], [9.435, 2.526, 17.971], [2.641, 2.985, 22.102], [4.389, 2.664, 23.921], [5.077, 5.581, 14.79], [7.886, 0.226, 23.871], [9.629, 0.266, 21.912], [9.798, 8.342, 17.6], [2.679, 8.405, 18.466], [0.894, 2.664, 23.921], [2.637, 0.261, 21.911], [2.428, 7.173, 20.004], [6.008, 8.489, 18.33], [9.8, 0.088, 19.09], [2.467, 3.414, 19.371], [9.11, 3.254, 14.929], [0.684, 4.827, 15.023], [7.5, 1.46, 19.843], [0.892, 9.352, 22.395], [9.64, 8.24, 22.108], [6.136, 0.264, 21.911], [0.888, 0.222, 23.864], [4.391, 4.102, 22.394], [2.638, 5.511, 21.91], [4.318, 4.004, 20.193], [1.18, 9.184, 20.318], [6.141, 6.765, 23.496], [6.135, 5.514, 21.91], [6.341, 7.365, 19.969], [3.14, 3.553, 17.549], [4.412, 6.675, 19.904], [4.392, 0.222, 23.867], [2.48, 5.542, 18.798], [6.142, 8.238, 22.108], [8.384, 6.96, 19.904], [9.629, 5.515, 21.91], [9.721, 8.602, 19.532], [9.484, 1.864, 19.754], [9.641, 2.989, 22.108], [2.641, 1.516, 23.494], [6.122, 10.445, 19.264], [4.391, 5.471, 23.866], [0.43, 6.801, 19.701], [8.036, 3.954, 20.271], [6.756, 5.338, 15.742], [5.581, 9.343, 15.689], [9.282, 5.368, 17.626], [1.126, 2.035, 10.748], [1.004, 6.551, 16.763], [7.695, 6.28, 12.011], [2.116, 2.993, 15.407], [3.21, 9.068, 13.485], [0.331, 9.761, 12.339], [4.483, 6.555, 16.736], [7.984, 3.764, 16.715], [4.643, 10.026, 11.814], [7.674, 7.35, 16.779], [3.738, 0.998, 14.434], [2.664, 9.386, 15.982], [9.883, 0.196, 16.668], [3.884, 1.956, 10.751], [7.638, 9.241, 20.254]]}, "structure_after_r2SCAN": {"cell_angstrom": [10.5, 10.5, 29.0], "elements": "Si O O O O O O Si O Si O O Si O Si Si O O O O O O O Si O Si Si Si O Si O O Si O Si O O O Si Si O O O O O O Si Si O O O O O O Si Si O O O O O Si Si O O O O Si O Si O Si O Hf Hf O Hf Hf Hf O O Hf Hf O O Hf Hf O Hf O O O O O O O Hf O Hf Hf O O O Hf O O O O O O Hf O O Hf O O O Hf O O O Hf O O O Hf O Hf O O O O O O O Hf Hf O Hf Hf O O O O O O O Sr Ho Sr O Sr O Ho Sr Sr O O Sr O O", "tags": "00010101010100010110011010101001110000010110100111100011001011001011111012222121222122121121212221111221221122111111122222211221112121211221211111111111111111111", "positions_angstrom": [[4.192, 7.309, 6.199], [10.113, 2.678, 6.875], [5.676, 0.878, 5.077], [4.646, 4.295, 11.644], [7.445, 2.252, 6.582], [2.502, 5.038, 10.344], [2.158, 2.069, 6.353], [7.506, 10.409, 15.387], [2.629, 6.923, 5.971], [10.479, 3.096, 11.093], [1.363, 6.406, 8.299], [1.394, 7.73, 13.775], [7.486, 5.762, 8.533], [6.693, 7.176, 8.42], [5.198, 10.013, 5.896], [7.399, 9.237, 10.087], [8.448, 8.192, 6.332], [8.88, 10.036, 14.612], [8.124, 8.313, 11.16], [10.499, 6.681, 5.932], [5.989, 3.708, 5.209], [7.327, 5.852, 18.404], [0.492, 3.439, 12.569], [3.377, 1.341, 7.149], [9.514, 5.504, 13.245], [1.363, 6.176, 6.671], [7.814, 1.799, 10.18], [5.959, 2.256, 5.959], [3.682, 6.525, 14.589], [1.162, 3.162, 7.035], [6.44, 9.789, 6.917], [7.883, 0.256, 16.949], [1.338, 4.888, 9.27], [5.019, 3.445, 14.576], [8.837, 1.728, 7.179], [5.156, 6.067, 5.839], [8.263, 9.516, 8.735], [6.666, 4.734, 7.579], [5.213, 7.354, 9.037], [3.131, 10.152, 14.586], [4.788, 8.552, 5.293], [6.773, 1.285, 14.788], [3.349, 6.781, 12.06], [4.737, 2.256, 7.059], [7.277, 0.3, 10.669], [1.644, 3.34, 8.59], [6.424, 5.077, 5.985], [5.468, 1.954, 14.155], [6.404, 2.662, 10.189], [5.664, 1.972, 12.52], [0.008, 4.462, 10.128], [8.926, 6.031, 7.85], [8.643, 1.626, 8.787], [3.774, 10.405, 6.565], [5.136, 2.809, 11.217], [3.798, 5.579, 11.11], [4.245, 7.67, 7.796], [7.83, 5.786, 5.484], [5.739, 8.756, 9.91], [1.404, 4.589, 6.348], [1.689, 0.36, 14.527], [10.419, 4.315, 13.886], [8.938, 6.659, 6.339], [8.978, 0.225, 6.567], [8.948, 2.471, 11.145], [2.813, 1.052, 8.646], [7.625, 5.336, 10.049], [2.429, 1.202, 10.227], [2.404, 10.34, 11.046], [2.925, 7.437, 13.506], [4.747, 6.204, 9.974], [8.029, 9.513, 7.125], [5.438, 9.312, 20.09], [10.529, 1.502, 23.214], [5.282, 9.335, 22.112], [1.783, 7.896, 23.637], [7.03, 1.5, 23.214], [5.067, 8.617, 16.776], [10.529, 6.751, 23.212], [2.684, 1.488, 19.003], [3.531, 8.219, 21.82], [8.779, 9.338, 22.116], [3.531, 6.748, 23.21], [5.689, 1.363, 19.56], [1.777, 5.456, 23.579], [1.78, 4.085, 22.111], [10.352, 5.331, 19.314], [8.775, 5.458, 23.586], [3.823, 10.359, 19.278], [1.418, 3.846, 19.889], [8.782, 2.65, 23.64], [5.127, 10.401, 17.696], [7.031, 2.971, 21.824], [6.758, 3.465, 17.757], [8.782, 7.9, 23.64], [5.28, 7.897, 23.638], [8.779, 4.088, 22.114], [6.257, 6.239, 13.084], [6.99, 2.87, 19.579], [5.453, 5.194, 18.084], [10.348, 2.535, 17.675], [3.531, 2.968, 21.819], [5.278, 2.647, 23.638], [5.592, 5.466, 14.704], [8.776, 0.209, 23.588], [10.518, 0.249, 21.629], [10.438, 8.362, 17.315], [3.638, 8.383, 18.279], [1.783, 2.647, 23.638], [3.526, 0.244, 21.628], [3.278, 7.132, 19.756], [6.836, 8.437, 18.023], [10.672, 0.092, 18.85], [3.327, 3.374, 19.157], [9.602, 3.245, 14.791], [1.232, 4.76, 14.735], [8.371, 1.41, 19.398], [1.781, 9.335, 22.112], [10.529, 8.223, 21.824], [7.026, 0.248, 21.628], [1.777, 0.206, 23.581], [5.28, 4.086, 22.111], [3.527, 5.494, 21.627], [5.197, 3.951, 19.952], [2.044, 9.151, 20.042], [7.031, 6.748, 23.213], [7.024, 5.497, 21.626], [7.188, 7.355, 19.705], [3.982, 3.52, 17.337], [5.279, 6.634, 19.68], [5.281, 0.206, 23.584], [3.34, 5.47, 18.628], [7.032, 8.221, 21.825], [9.228, 6.927, 19.71], [10.518, 5.498, 21.627], [10.544, 8.603, 19.244], [10.37, 1.889, 19.471], [10.53, 2.972, 21.824], [3.531, 1.499, 23.211], [7.004, 10.402, 18.86], [5.28, 5.455, 23.583], [1.269, 6.806, 19.316], [8.933, 3.878, 19.981], [7.333, 5.188, 15.526], [6.438, 9.168, 15.337], [10.03, 5.377, 17.364], [1.002, 1.942, 10.552], [1.603, 6.652, 16.343], [8.015, 6.246, 11.942], [2.559, 2.932, 15.443], [3.537, 9.027, 13.411], [0.243, 9.692, 12.893], [5.277, 6.528, 16.552], [8.684, 3.799, 16.618], [4.702, 10.121, 11.677], [8.358, 7.23, 16.466], [4.182, 0.93, 14.342], [3.348, 9.318, 15.914], [10.432, 0.245, 16.461], [3.814, 1.999, 10.746], [8.484, 9.226, 19.932]]}, "notes_on_the_results": {"known_limit": "Where our DFT code holds a lanthanide's 4f shell in the core, it uses pslibrary's PAW files with an added f projector. That projector was set by agreement with VASP, so a repeat in VASP isn't wholly independent. "}, "run_times": ["melt and quench of 2 cells with the learned potential PET-MAD, 64 runs (161 atoms): 2,515 to 6,656 s each on 4 vCPUs (AMD EPYC, Intel Xeon).", "r²SCAN relaxation in our DFT code, 128 runs (161 atoms): 128 to 1,848 s each on 16 vCPUs (AMD EPYC, Intel Xeon).", "HSE06 single point in our DFT code, 4 runs (161 atoms): 502 to 836 s each on 16 vCPUs (AMD EPYC, Intel Xeon)."]}